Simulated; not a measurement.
{"formula": "La2AuAs2O", "space_group": "C2/m", "property": "refractive index and optical absorption", "method": {"name": "r²SCAN by independent particles, moved to HSE06's gap, without excitons, local fields, phonons or spin–orbit coupling", "program": "dft", "known_error": "In our tests on 54 crystals with direct gaps over 1.2 eV, it missed the refractive index measured below the gap by 3% on average, while Abbe numbers were about a quarter too high, and absorption near the edge was often only half the measured."}, "caution": "The crystal's structure or ground state is in some doubt; see the notes after the results.", "values": {"refractive_index_at_long_wavelengths": 3.7, "electronic_permittivity": 13.7, "refractive_index_at_589_nm": 3.97, "refractive_index_at_589_nm_by_polarisation": {"nearly perpendicular to the bc plane": 3.57, "along b": 4.06, "at 9° from c": 4.26}, "birefringence_at_long_wavelengths": 0.809, "birefringence_at_589_nm": 0.693, "abbe_number": null, "onset_of_direct_absorption_at_1_per_μm_eV": 0.89, "onset_above_band_gap_eV": 0.63, "onset_of_direct_absorption_at_10_per_μm_eV": 1.6, "direct_absorption_at_589_nm_per_μm": 21, "efficiency_of_an_ideal_solar_cell_0.5_μm_thick_by_direct_absorption_percent": 2.4}, "structure": {"cell": {"a": 15.634, "b": 4.393, "c": 10.361, "beta": 130.79}, "sites": [["La", "4i", 0.1356, 0, 0.318], ["La", "4i", 0.1772, 0, 0.7362], ["Au", "4i", 0.4135, 0, 0.1278], ["As", "4i", 0.1463, 0, 0.0279], ["As", "4i", 0.4456, 0, 0.5459], ["O", "4i", 0.2769, 0, 0.628]], "relaxed_in": "r²SCAN", "starting_structure": "a calculated one, made by putting other elements into a structure from the Materials Project or the Crystallography Open Database and relaxing it with the learned potential PET-OMat"}, "ground_state": {"method": "r²SCAN", "program": "dft", "energy_above_hull_meV_per_atom": 0, "magnetic_order": "none"}, "notes_on_the_results": {"notes": ["Every transition is moved up by 0.16 eV, which makes the least direct gap 0.37 eV, as in HSE06. The band gap in HSE06 is 0.25 eV, and without phonons nothing is absorbed between the two.", "The transition across r²SCAN's least direct gap, at Γ, is forbidden or nearly so: its Kane energy 2|p|²/m is under 0.01 eV. The first transition at that point whose mean Kane energy is 1 eV or more lies 1.25 eV higher.", "Direct absorption that is under 1 per μm, but can still matter in a thick piece, begins at the least direct gap of 0.37 eV.", "Some polarisation reaches 1 per μm at 0.87 eV, and at 1.55 eV all of them do, a spread of 0.68 eV. The first polarisation lies at 54° from c and the last at 10° from a, 87° apart.", "Up to 7 eV, the mean ε₂, smoothed, has peaks of 4.7 at 1.1 eV, 9.8 at 1.8 eV and 12 at 3.2 eV.", "Light of 589 nm lies above the direct gap, so the index there is the real part of a complex one, which we haven't tested and which can change fast with the wavelength. The mean index doesn't rise from 656 nm to 486, where it is 3.80 and 3.69, so it has no Abbe number.", "Sunlight (AM1.5G) offers 69.0 mA/cm² above the band gap of 0.25 eV, of which a film 500 nm thick on a mirror, with no reflection at its front, absorbs 55.0 by direct transitions. With only the radiative loss of a perfect absorber with that gap, a film's efficiency would be 2.4%.", "Local fields, which are strong in a molecule or a molecular ion, would lower the index most along its bonds, and can halve the birefringence. If p, d or f levels of Au form a band edge, spin–orbit coupling mixes them, which can brighten a weak or forbidden transition, though not one that parity forbids, and can shrink the spread between polarisations. r²SCAN misplaces the f levels of La, so the transitions from or to them are unreliable.", "The onsets share the error of HSE06's gap. In our tests on 27 semiconductors to which it gave under 1 eV, HSE06 missed the measured gap by 0.2 eV on average.", "The remaining notes are on the crystal's structure and ground state.", "In r²SCAN, a gap as narrow as this crystal's is often half the real one, or less."]}, "run_times": {"this_property": ["HSE06 single point with band energies, 4 runs (12 atoms, 72 k-points): from 58 s (bands at 5 k-points) to 65 s (bands at 11 k-points) on 16 vCPUs (AMD EPYC), summing to 4.0 min.", "r²SCAN single point with independent-particle optics, 2 runs (12 atoms, 135 k-points): 47 s (1 k-point for the optics, 64 empty bands) and 39 min (99 empty bands) on 4 vCPUs (AMD EPYC).", "Together these used 3.7 vCPU-hours."]}}